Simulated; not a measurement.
{"formula": "Pd9PtGa2", "space_group": "P4/mmm", "property": "electric field gradients and quadrupole couplings", "method": {"name": "r²SCAN", "program": "our DFT code", "known_error": "These runs use's own PAW data, which differ from the ground state's."}, "notes": ["The gradients are for atoms at rest. Vzz is the tensor's principal value of largest size. A coupling is the size of eQVzz/h, for the isotope's tabulated quadrupole moment Q (Stone, IAEA, INDC(NDS)-0833, 2021). A site's number counts its element's sites in the structure's order.", "Spin–orbit coupling is left out, which can move the gradients at and beside Pt. In our tests it moved some heavy elements' by next to nothing, and Bi's in Bi₂Se₃ by over half.", "We haven't compared a gradient at Pt with measurement, so the known error doesn't cover it."], "caution": "Some of these results are doubtful; see the notes after them.", "structure": {"cell": {"a": 3.92, "c": 11.51}, "sites": [["Pd", "1a", 0, 0, 0], ["Pd", "2e", 0, 0.5, 0.5], ["Pd", "2g", 0, 0, 0.3353], ["Pd", "4i", 0, 0.5, 0.1723], ["Pt", "1c", 0.5, 0.5, 0], ["Ga", "2h", 0.5, 0.5, 0.3342]], "relaxed_in": "r²SCAN", "starting_structure": "a calculated one from the Alexandria database"}, "values": {"sites": {"Pd1": {"Vzz_1e21_V_per_m2": -1.45, "asymmetry": 0.0, "isotope": "105Pd", "quadrupole_coupling_size_MHz": 23.1, "highest_NQR_line_MHz": 6.92}, "Pd2": {"Vzz_1e21_V_per_m2": -5.94, "asymmetry": 0.37, "isotope": "105Pd", "quadrupole_coupling_size_MHz": 94.8, "highest_NQR_line_MHz": 27.7}, "Pd3": {"Vzz_1e21_V_per_m2": -3.56, "asymmetry": 0.0, "isotope": "105Pd", "quadrupole_coupling_size_MHz": 56.7, "highest_NQR_line_MHz": 17.0}, "Pd4": {"Vzz_1e21_V_per_m2": -2.3, "asymmetry": 0.96, "isotope": "105Pd", "quadrupole_coupling_size_MHz": 36.8, "highest_NQR_line_MHz": 9.79}, "Pt": {"Vzz_1e21_V_per_m2": -6.68, "asymmetry": 0.0, "Vzz_axis": "along c"}, "Ga": {"Vzz_1e21_V_per_m2": -0.48, "asymmetry": 0.0, "isotope": "69Ga", "quadrupole_coupling_size_MHz": 1.99, "highest_NQR_line_MHz": 0.995}}}, "ground_state": {"method": "r²SCAN", "program": "our DFT code", "energy_above_hull_meV_per_atom": 32, "magnetic_order": "none"}, "notes_on_the_results": {"notes": ["By Löwdin's projections in our DFT code, Pt's d orbitals hold 9.03 electrons, and dxy + dx²−y² − (dxz + dyz)/2 − dz² is −0.09, with z along the axis of Vzz. These counts move charge from anions to cations, so they compare only between sites with like neighbours, and to about 0.03 electron. A positive imbalance makes Vzz more positive, but uneven p orbitals, which aren't counted, often outweigh it.", "The gradient at Pd1, Pd2, Pd3, Pd4 and Pt is what is left of large parts that cancel. In our repeats of gradients over 0.3 × 10²¹ V/m² that passed our other checks, our DFT code's and VASP's sizes differed by over a quarter at 3 of 36 sites of Pd.", "At Pd1, Pd2, Pd3, Pd4 and Ga, a coarser mesh of k-points may change the gradient by up to a quarter, or by 0.04 × 10²¹ V/m² where it is small.", "Where the asymmetry is near 1, Vzz's sign and axis say little."]}, "run_times": {"this_property": ["Our DFT code, r²SCAN single point with electric field gradients (12 atoms, 1,024 k-points): 86 s on 4 vCPUs (Intel Xeon).", "Our DFT code, r²SCAN single point with electric field gradients on a coarser k-mesh as a check (12 atoms, 486 k-points): 34 s on 4 vCPUs (Intel Xeon).", "Our DFT code, r²SCAN single point (12 atoms, 486 k-points): 41 s on 4 vCPUs (Intel Xeon).", "Together these used 11 vCPU-minutes."]}}